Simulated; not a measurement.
{"formula": "CaZn10Ga2", "space_group": "Fmmm", "property": "electric field gradients and quadrupole couplings", "method": {"name": "r²SCAN", "program": "dft", "known_error": "In our tests on 74 crystals, 83 quadrupole couplings of various elements lay typically 10% from the measured ones, and within 25% four times in five, though small ones can be far off."}, "notes": ["The gradients are for atoms at rest. Vzz is the tensor's principal value of largest size. A coupling is the size of eQVzz/h, for the isotope's tabulated quadrupole moment Q (Stone, IAEA, INDC(NDS)-0833, 2021). A site's number counts its element's sites in the structure's order."], "caution": "Some of these results are doubtful; see the notes after them.", "structure": {"cell": {"a": 5.299, "b": 12.448, "c": 12.454}, "sites": [["Ca", "4a", 0, 0, 0], ["Zn", "8d", 0.25, 0, 0.25], ["Zn", "16m", 0, 0.1084, 0.3886], ["Zn", "16m", 0, 0.1762, 0.1805], ["Ga", "8e", 0.25, 0.25, 0]], "relaxed_in": "r²SCAN", "starting_structure": "a calculated one from the Alexandria database"}, "values": {"sites": {"Ca": {"Vzz_1e21_V_per_m2": -0.63, "asymmetry": 0.01, "isotope": "43Ca", "quadrupole_coupling_size_MHz": 0.623, "highest_NQR_line_MHz": 0.133}, "Zn1": {"Vzz_1e21_V_per_m2": -0.82, "asymmetry": 0.11, "isotope": "67Zn", "quadrupole_coupling_size_MHz": 2.42, "highest_NQR_line_MHz": 0.725}, "Zn2": {"Vzz_1e21_V_per_m2": 1.24, "asymmetry": 0.47, "isotope": "67Zn", "quadrupole_coupling_size_MHz": 3.67, "highest_NQR_line_MHz": 1.06}, "Zn3": {"Vzz_1e21_V_per_m2": -3.84, "asymmetry": 0.84, "isotope": "67Zn", "quadrupole_coupling_size_MHz": 11.3, "highest_NQR_line_MHz": 3.08}, "Ga": {"Vzz_1e21_V_per_m2": -2.61, "asymmetry": 0.57, "Vzz_axis": "along b", "isotope": "69Ga", "quadrupole_coupling_size_MHz": 10.8, "highest_NQR_line_MHz": 5.68}}}, "ground_state": {"method": "r²SCAN", "program": "dft", "energy_above_hull_meV_per_atom": 80, "magnetic_order": "none"}, "notes_on_the_results": {"notes": ["By Löwdin's projections, Ga's p orbital along the axis of Vzz holds 1.17 electrons, and the two across it 1.01 each on average. These counts move charge from anions to cations, so they compare only between sites with like neighbours, and to about 0.03 electron. In our tests an imbalance of under 0.2 electron followed the gradient poorly.", "At Ca, Zn1, Zn2 and Zn3, a coarser mesh of k-points may change the gradient by up to a quarter, or by 0.04 × 10²¹ V/m² where it is small.", "Where the asymmetry is near 1, Vzz's sign and axis say little.", "The remaining notes are on the crystal's structure and ground state.", "The crystal's relaxation began in space group C2/m with 13 atoms in the primitive cell, and ended within 0.03 Å of the higher symmetry of space group Fmmm."]}, "run_times": {"this_property": ["r²SCAN single point with electric field gradients, 2 runs (13 atoms): 9 s (450 k-points) and 19 s (900 k-points) on 16 vCPUs (AMD EPYC).", "r²SCAN single point (13 atoms, 450 k-points): 34 s on 16 vCPUs (Intel Xeon).", "Together these used 17 vCPU-minutes."]}}